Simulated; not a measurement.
{"step": "CH3NCH2* → CH3NCH* + H*", "face": "IrAl(110)", "about": "Part of a network of reactions for the thermal atomic layer deposition of IrAl on itself. The slab was cut from the crystal at rev-vdW-DF2's lattice (a = 3.006 Å), and is 6.5 Å thick, with its lowest 50% of atoms held and Al and Ir outermost. In rev-vdW-DF2 it had the lowest surface energy, by only 1 to 3%, of 8 endings of 5 low-index faces that aren't polar, each in its smallest cell, at chemical potentials midway between those of the film's equilibria with its two neighbouring solids. In rev-vdW-DF2's tests of this slab with Cl, CO and an adatom, a finer k-mesh than the energies' moved an energy of adsorption by up to 0.04 eV (2.2%), a wider cell (where the site was the same) by 0.02 eV (1.0%), and more held layers by 0.08 eV (4.1%), where the percentages are of those energies' mean size.", "method": "Plane-wave PAW DFT in our DFT code. rev-vdW-DF2 made the structures and vibrations, from starts that learned potentials proposed, and r²SCAN+rVV10, optB88-vdW and RPBE are single points on those structures. optB88-vdW is close kin to rev-vdW-DF2, so their agreement shows little, and RPBE has no dispersion, so it binds large fragments too weakly. A star marks what is adsorbed. Each fragment is alone in its cell on a clean face, where a film that grows is crowded and rough. Energies are electronic, with no zero-point energy unless they say so. The slab is Al32Ir32, with its lowest 32 atoms held, in a cell of 1.02 nm² by 22.5 Å, with a dipole correction. Its k-mesh is 2×2 shifted for structures and 3×3 for energies, which are extrapolated from a Gaussian smearing of 0.2 eV. Each energy had a search for lower electronic states. rev-vdW-DF2's also tested for a magnet, and the other methods have spin only where it found one. Wavenumbers are with the slab held still, so by the reduced mass the stretch of a bond to one of its atoms is too low, by up to about half where that atom is much the lighter. Reactants and products are each at their lowest found, and apart, from runs that aren't among those timed here. Free molecules and solids were relaxed in rev-vdW-DF2 too, in cells and meshes of their own, and each method has one cutoff for them and the slab. Atoms count as bonded within 1.22 times the sum of their covalent radii plus 0.1 Å, and hollows of different stacking aren't told apart.", "search": "The learned potential PET-MAD began 18 scans and 40 guesses with the bonds half made, and refined the lowest, which it also tried at 24 other places. Another learned potential climbed from 32 copies of the lowest tops. DFT tried 2 of the lowest paths, and a lower one may exist. Moves between sites and conformers are taken to be faster than the step. One calculator jumped between all these structures, which is the likely cause of any warning on its trajectory's energy.", "known_errors": ["Against 15 barriers of small molecules on Ru, Rh, Ir and NiAl, derived from measurements (three are those of functionals that match molecular beams, one of them RPBE), the mean absolute error was 0.41 eV (46% of the mean size) in rev-vdW-DF2, 0.50 (55%) in r²SCAN+rVV10, 0.35 (39%) in optB88-vdW and 0.16 (18%) in RPBE. On average rev-vdW-DF2 put the 7 from the gas 0.56 eV (77%) too low, the 5 splittings on the surface 0.29 eV (31%) too low and the 3 recombinations 0.28 eV (22%) too high. In rev-vdW-DF2, 29 differences between them of over 0.2 eV (0.87 on average) were 58% off, and 86% had the right sign. So rev-vdW-DF2 missed our pass mark (0.2 eV and 25%, with differences under 50% off and 85% right in sign). RPBE met it. Trends between faces are barely tested. No measured case had a halogen, a precursor or a large ligand, or was on Mo or a silicide.", "A random 162 steps were searched again on PET-MAD alone, about three times as hard and from another seed. In rev-vdW-DF2 its top was over 0.1 eV lower (about 14% of a typical barrier) in 24, and that much higher in 11. Only 10 of the lower ones were converged saddles that lead to the products, and those were at most 0.5 eV lower.", "As a test of the program alone, VASP made r²SCAN+rVV10 single points on the same structures for 1099 steps of smaller fragments without spin. Its barriers differed from our DFT code's by a mean 0.004 eV (0.6% of their mean size), and by at most 0.03."], "outcome": "The top is a saddle that was converged on DFT's forces, with a negative curvature along its mode. DFT relaxations from its two sides gave the structures before and after it. Those could stop at 0.05 eV/Å, so either may be a shelf and no true minimum.", "top_above_the_reactants_eV": {"rev-vdW-DF2": 0.5, "r²SCAN+rVV10": 0.41, "optB88-vdW": 0.61, "RPBE": 0.51, "range": "0.20 eV, 39% of their mean size (0.20 eV without RPBE)"}, "top_above_the_free_molecule_eV": {"rev-vdW-DF2": -1.16, "r²SCAN+rVV10": -1.45, "optB88-vdW": -1.0, "RPBE": -0.14, "range": "1.31 eV, 140% of their mean size (0.45 eV without RPBE)", "signs": "agree"}, "reaction_energy_eV": {"rev-vdW-DF2": -0.35, "r²SCAN+rVV10": -0.41, "optB88-vdW": -0.27, "RPBE": -0.5, "range": "0.23 eV, 60% of their mean size (0.14 eV without RPBE)", "signs": "agree"}, "rates": {"about": "By transition-state theory, at kT/h over the highest in free energy of the top and the two sides, with no tunnelling, diffusion or count of equivalent paths. Where two fragments meet, a constant is per site, and is to be multiplied by both coverages. The adsorbate's atoms vibrate harmonically on a rigid slab, with imaginary modes and those under 50 cm⁻¹ raised to that, which understates the entropy of what is loosely bound.", "°C": [200, 300, 400], "forward": {"rev-vdW-DF2_zero_point_change_to_the_top_eV": -0.11, "rev-vdW-DF2_prefactor_over_the_top_at_300_°C_per_s": "6.9e+12", "log10_rate_constant_per_s": {"rev-vdW-DF2": [8.7, 9.4, 10.0], "r²SCAN+rVV10": [9.6, 10.2, 10.7], "optB88-vdW": [7.5, 8.5, 9.2], "RPBE": [8.6, 9.4, 9.9], "range": [2.1, 1.7, 1.5], "range_without_RPBE": [2.1, 1.7, 1.5]}}, "backward": {"rev-vdW-DF2_zero_point_change_to_the_top_eV": 0.03, "rev-vdW-DF2_prefactor_over_the_top_at_300_°C_per_s": "4.0e+11", "log10_rate_constant_per_s": {"rev-vdW-DF2": [2.3, 3.9, 5.0], "r²SCAN+rVV10": [2.6, 4.1, 5.2], "optB88-vdW": [2.0, 3.6, 4.8], "RPBE": [0.7, 2.5, 3.9], "range": [1.9, 1.6, 1.3], "range_without_RPBE": [0.6, 0.5, 0.4]}}, "from_the_gas": {"about": "Of an ideal gas that is trapped at every collision, and then either leaves or takes this step, on 15 sites a nm².", "collisions_per_site_and_s_at_10_Pa": [12000.0, 11000.0, 10000.0], "log10_chance_per_collision": {"rev-vdW-DF2": [0.0, 0.0, 0.0], "r²SCAN+rVV10": [0.0, 0.0, 0.0], "optB88-vdW": [0.0, 0.0, 0.0], "RPBE": [-3.6, -3.8, -4.0], "range": [3.6, 3.8, 4.0], "range_without_RPBE": [0.0, 0.0, 0.0]}}}, "in_rev-vdW-DF2": {"apart": {"CH3NCH2*": "C to 1 Ir; N to 1 Al and 1 Ir", "CH3NCH*": "C to 1 Ir; N to 1 Ir", "H*": "H to 1 Ir"}, "along_the_path": {"before": {"eV_against_the_top_on_the_structures_mesh": -0.24, "parting_C1–H2_Å": 1.1, "bonded": "C to 1 Ir; N to 1 Al and 1 Ir"}, "top": {"eV_against_the_top_on_the_structures_mesh": 0.0, "parting_C1–H2_Å": 1.3, "bonded": "C to 2 Ir; H to 1 Ir; N to 1 Al and 1 Ir"}, "after": {"eV_against_the_top_on_the_structures_mesh": -0.48, "parting_C1–H2_Å": 2.32, "bonded": "C to 2 Ir; H to 1 Ir; N to 1 Al and 1 Ir"}}, "at_the_top": {"bonds_to_the_slab_Å": {"C1–Ir(s)": [2.19, 2.2], "H2–Ir(s)": [1.75], "N4–Al(s)": [1.98], "N4–Ir(s)": [2.23]}, "own_bonds_Å": {"C1–H2": 1.3, "C1–H3": 1.1, "C1–N4": 1.39, "N4–C5": 1.47, "C5–H6": 1.1, "C5–H7": 1.1, "C5–H8": 1.1}, "bader_charge_e": -0.61, "bader_charges_e": {"C1": 0.15, "H2": 0.02, "H3": 0.07, "N4": -1.24, "C5": 0.31, "H6": 0.03, "H7": 0.03, "H8": 0.03}, "work_function_eV": {"clean": 5.22, "with_it": 4.3}, "d_band_centre_of_the_bonded_atoms_when_clean_eV": -1.69, "largest_move_of_a_slab_atom_Å": 0.21, "wavenumbers_cm-1": "40 138 204 240 285 304 366 452 684 810 925 1081 1100 1130 1228 1280 1392 1421 1438 1726 2921 2989 2993 3008", "structure_Å": "C1 0.00 0.00 1.53; H2 -0.57 -1.17 1.59; H3 -0.47 0.54 2.37; N4 1.39 -0.11 1.55; C5 2.11 0.38 2.73; H6 1.99 -0.35 3.55; H7 1.73 1.37 3.04; H8 3.18 0.46 2.50; Ir(s) 0.77 1.23 -0.12; Ir(s) -0.90 -1.10 -0.13; Al(s) 1.95 -1.28 0.06"}}, "notes": ["No barrier was sought between the gas and its adsorbed state."], "doubts": ["Some of these results are doubtful; see the notes after them."], "notes_on_the_results": {"doubts": ["On a rigid slab the saddle has no imaginary mode, so its lowest one is left out of the rates."]}, "run_times": ["a search for a fragment's poses with the learned potential PET-MAD (72 atoms): 523 s on 16 vCPUs (Intel Xeon).", "a search for a step's saddles with the learned potential PET-MAD (72 atoms): 725 s on 16 vCPUs (Intel Xeon).", "rev-vdW-DF2 search for a saddle and its ends in our DFT code, with the learned potential PET-MAD choosing the steps (72 atoms): 796 s on 16 vCPUs (AMD EPYC).", "rev-vdW-DF2 relaxation of a slab in our DFT code (64 atoms): 18 s on 16 vCPUs (AMD EPYC).", "rev-vdW-DF2 single point on a slab in our DFT code, with a search for lower electronic states, 3 runs (64 to 72 atoms): 18 to 584 s each on 16 vCPUs (AMD EPYC, Intel Xeon).", "r²SCAN+rVV10 single point on a slab in our DFT code, with a search for lower electronic states, 2 runs (64 to 72 atoms): 67 to 105 s each on 16 vCPUs (AMD EPYC).", "optB88-vdW single point on a slab in our DFT code, with a search for lower electronic states, 2 runs (64 to 72 atoms): 24 to 42 s each on 16 vCPUs (AMD EPYC).", "RPBE single point on a slab in our DFT code, with a search for lower electronic states, 2 runs (64 to 72 atoms): 18 to 26 s each on 16 vCPUs (AMD EPYC).", "searches for saddles and their ends with a learned potential, and not DFT (72 atoms): 7 s on one shared H100.", "rev-vdW-DF2 force constants of an adsorbate by finite differences in our DFT code, 2 runs (72 atoms): 244 to 279 s each on 16 vCPUs (AMD EPYC, Intel Xeon)."]}